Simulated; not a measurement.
{"subject": "Segregation of Cl in place of Si to the coincidence interface of tetragonal MoSi2(110) with Ti-terminated TiN(111)", "series": ["Guests in place of Si at the coincidence interface of tetragonal MoSi2(110) with Ti-terminated TiN(111), in which the guest changes", "Cl in place of Si at the interfaces of MoSi2 (C11b), in which the other material or the faces that meet changes"], "method": "Plane-wave PAW r²SCAN, at a cutoff of 510 eV, with no spin–orbit coupling, zero-point energy or entropy. The periodic cell has 135 sites and one guest for every 0.71 nm² of the interface, 9.0 Å from its images. Its size is fixed, and its second interface, whose atoms are held, is 13.6 Å away across the MoSi2. The learned potential PET-MAD proposed forms at the interface from 63 starts. r²SCAN relaxed 6 of those forms, mostly the likeliest to be lowest. The perfect crystal, in a cell of 81 sites, was searched likewise. Throughout, the perfect crystal included, the guest replaces one Si atom. It may prefer another sort of site, which isn't compared here. A guest beside a vacancy wasn't tried, and a large one may lie lower there. Nor was it tried on the sites of the TiN or inside that, where it may lie lower. Relaxations ran to 0.015 eV/Å, looser than the program's default, on 6 k-points with a Gaussian smearing of 0.25 eV. Each energy is a single point on 35 k-points, at a smearing of 0.15 eV, with a search for lower electronic states, extrapolated to no smearing. In those the program solves a few k-points and interpolates to the rest, which isn't its default, and the search's trials take a coarser mesh. The other cells' meshes are about as dense. The other methods are such single points on r²SCAN's lowest structures, scaled to their own volume of MoSi2: PBEsol (480 eV, lengths × 0.9978) and RPBE (480 eV, lengths × 1.0101). Neighbours are an element's atoms up to 1.25 times as far as its nearest. A segregation energy is a form's energy less that of the guest's lowest form in the perfect crystal, so a negative one means that the interface binds it. The perfect crystal's lowest form was also relaxed in r²SCAN in a cell of 432 sites. That changes its lowest energy by +0.02 eV in r²SCAN, +0.01 eV in PBEsol and +0.02 eV in RPBE, and the segregation energies count from there. Whether the guest would dissolve or precipitate isn't tested.", "known_errors": "In our tests on 6 cases at interfaces, twice the area moved the lowest segregation energy by 0.04 eV on average (8% of the mean size, and at most 0.11 eV), and the change in the work of separation by 0.07 eV on average (8% of the mean size, and at most 0.18 eV). Harder searches on other potentials found a form over 0.05 eV lower, in the bulk or at the interface, in none of 20 random cases, and on the faces in 4 of 20. None of those tests had a compound wire or SiO2. In MoSi2 and WSi2 a defect's energy can converge slowly with the cell's size. So a weak binding's sign may differ at a lower coverage. ", "lab_check": "Too few measurements could be compared to pass or fail our segregation energies at interfaces. Against the only one, a loosely measured enthalpy at Al's interface with Al₂O₃, r²SCAN bound the guest too weakly, by 57% of the measured size.", "clean_interface": {"method": "r²SCAN", "surface_cells_of_wire_and_partner": [4, 9], "angle_between_their_shortest_lattice_vectors_deg": 0.1, "wire_strain_percent": 0, "partner_principal_strains_percent": [0.9, 0.6], "wire_thickness_A": 13.6, "partner_thickness_A": 9.6, "wire_atoms_in_a_full_layer": 12, "wire_atoms_added_at_the_interface": 0, "wires_outer_layers": [{"atoms": 12, "spacing_from_the_partners_first_layer_A": 2.34}], "pairs_across_the_interface": {"Mo-N": {"shortest_A": 3.6}, "Mo-Ti": {"shortest_A": 2.52, "within_3.77_A": {"pairs_per_nm2": 24.0, "mean_A": 3.26}}, "Si-N": {"shortest_A": 3.49}, "Si-Ti": {"shortest_A": 2.47, "within_3.25_A": {"pairs_per_nm2": 19.8, "mean_A": 2.66}}}, "work_of_separation_J_m2": 4.33, "work_of_parting_one_layer_within_the_wire_J_m2": 3.93, "found_by": "learned potentials' searches over translations and the number of the wire's formula units, with the lowest forms relaxed in r²SCAN. The orientation and termination were chosen, and the interface was kept sharp."}, "in_the_perfect_crystal": [{"form": "in place of Si", "r²SCAN": {"site_without_the_guest": {"neighbours": "9 Si at a mean 2.88 Å and 5 Mo at a mean 2.60 Å", "Voronoi_volume_A3": 13.4}, "guest_to_neighbours_A": {"Mo": [2.45, 2.72, 2.72, 2.73, 2.73], "Si": [2.66, 2.66, 2.66, 2.67, 2.79, 3.2, 3.2, 3.2, 3.21]}, "guest_Voronoi_volume_A3": 14.3, "largest_move_of_the_host_A": 0.12, "guest_Bader_charge_e": -0.69, "guest_Hirshfeld_moment_muB": 0.0}, "PBEsol": {"guest_Hirshfeld_moment_muB": 0.0}, "RPBE": {"guest_Hirshfeld_moment_muB": 0.0}}], "at_the_interface": [{"form": "in place of Si, 1.4 Å from the plane", "such_places_per_nm2": 1.41, "r²SCAN": {"site_without_the_guest": {"neighbours": "4 Mo at a mean 2.57 Å, 6 Si at a mean 2.72 Å and 1 Ti at a mean 2.47 Å", "Voronoi_volume_A3": 13.1}, "guest_off_that_site_A": 0.31, "guest_to_neighbours_A": {"Ti": [2.29], "Mo": [2.49, 2.67, 2.67, 2.81], "Si": [2.67, 2.67, 2.75, 2.78, 3.24, 3.24]}, "guest_Voronoi_volume_A3": 14.4, "largest_move_of_the_host_A": 0.15, "guest_Bader_charge_e": -0.81, "guest_Hirshfeld_moment_muB": 0.0, "segregation_energy_eV": -1.68}, "PBEsol": {"guest_Hirshfeld_moment_muB": 0.0}, "RPBE": {"guest_Hirshfeld_moment_muB": 0.0}}, {"form": "in place of Si, 1.4 Å from the plane (the tightest site)", "such_places_per_nm2": 1.41, "r²SCAN": {"site_without_the_guest": {"neighbours": "4 Mo at a mean 2.58 Å, 6 Si at a mean 2.70 Å and 1 Ti at a mean 2.47 Å", "Voronoi_volume_A3": 12.9}, "guest_off_that_site_A": 0.34, "guest_to_neighbours_A": {"Ti": [2.28], "Mo": [2.52, 2.68, 2.69, 2.82], "Si": [2.65, 2.65, 2.75, 2.76, 3.24, 3.25]}, "guest_Voronoi_volume_A3": 14.4, "largest_move_of_the_host_A": 0.19, "guest_Bader_charge_e": -0.81, "guest_Hirshfeld_moment_muB": 0.0, "segregation_energy_eV": -1.45}}, {"form": "in place of Si, 1.1 Å from the plane", "such_places_per_nm2": 2.82, "r²SCAN": {"site_without_the_guest": {"neighbours": "4 Si at a mean 2.64 Å, 4 Mo at a mean 2.63 Å and 3 Ti at a mean 2.89 Å", "Voronoi_volume_A3": 14.1}, "guest_off_that_site_A": 0.45, "guest_to_neighbours_A": {"Ti": [2.44, 2.44, 3.02], "Mo": [2.52, 2.54, 3.05], "Si": [2.62, 2.83, 2.86, 3.08], "N": [3.16, 3.65, 3.65]}, "guest_Voronoi_volume_A3": 15.2, "largest_move_of_the_host_A": 0.17, "guest_Bader_charge_e": -0.86, "guest_Hirshfeld_moment_muB": 0.0, "segregation_energy_eV": -1.41}}, {"form": "in place of Si, 1.1 Å from the plane", "such_places_per_nm2": 2.82, "r²SCAN": {"site_without_the_guest": {"neighbours": "4 Mo at a mean 2.62 Å, 5 Si at a mean 2.76 Å, 2 Ti at a mean 2.71 Å and 3 N at a mean 3.94 Å", "Voronoi_volume_A3": 14.2}, "guest_off_that_site_A": 0.37, "guest_to_neighbours_A": {"Ti": [2.45, 2.47], "Mo": [2.54, 2.59, 2.86, 3.16], "Si": [2.69, 2.8, 2.8, 3.03], "N": [3.13]}, "guest_Voronoi_volume_A3": 15.1, "largest_move_of_the_host_A": 0.14, "guest_Bader_charge_e": -0.83, "guest_Hirshfeld_moment_muB": 0.0, "segregation_energy_eV": -1.37}}, {"form": "in place of Si, 1.1 Å from the plane (the roomiest site)", "such_places_per_nm2": 1.41, "r²SCAN": {"site_without_the_guest": {"neighbours": "4 Mo at a mean 2.62 Å, 6 Si at a mean 2.85 Å, 3 Ti at a mean 2.91 Å and 3 N at a mean 3.94 Å", "Voronoi_volume_A3": 14.2}, "guest_off_that_site_A": 0.48, "guest_to_neighbours_A": {"Ti": [2.46, 2.46], "Mo": [2.62, 2.68, 2.69, 3.25], "Si": [2.74, 2.74, 2.87, 3.04], "N": [3.16, 3.73, 3.73]}, "guest_Voronoi_volume_A3": 15.3, "largest_move_of_the_host_A": 0.16, "guest_Bader_charge_e": -0.82, "guest_Hirshfeld_moment_muB": 0.0, "segregation_energy_eV": -1.27}}, {"form": "in place of Si, 1.1 Å from the plane", "such_places_per_nm2": 1.41, "r²SCAN": {"site_without_the_guest": {"neighbours": "4 Si at a mean 2.66 Å, 4 Mo at a mean 2.63 Å and 3 Ti at a mean 2.88 Å", "Voronoi_volume_A3": 14.2}, "guest_off_that_site_A": 0.48, "guest_to_neighbours_A": {"Ti": [2.45, 2.45], "Mo": [2.66, 2.67, 2.67, 3.25], "Si": [2.74, 2.74, 2.85, 3.06], "N": [3.08]}, "guest_Voronoi_volume_A3": 15.2, "largest_move_of_the_host_A": 0.18, "guest_Bader_charge_e": -0.82, "guest_Hirshfeld_moment_muB": 0.0, "segregation_energy_eV": -1.26}}], "lowest_form": {"segregation_energy_eV": {"r²SCAN": -1.68, "PBEsol": -1.52, "RPBE": -1.45}, "agreement": "The methods agree on the sign. In r²SCAN, PBEsol and RPBE the interface binds the guest. They span 0.23 eV, or 14% of the largest."}, "cohesion": {"method": "The cell is parted between its two materials by 13 Å of vacuum, with a dipole correction, and relaxed. The change in the work of separation is the guest's energy on the faces less that in its lowest form at the interface (Rice and Wang's measure), so a positive one strengthens it and a negative one embrittles it. This is ideal brittle parting, with no plasticity, and it matters only as far as the guest gathers there. r²SCAN relaxed 3 of the potential's forms on the faces. The two materials stay joined at the cell's second interface.", "lab_check": "This sort missed its lab check, of the sign of a guest's effect on adhesion. With the guest in the lowest form that counted on either face, r²SCAN (in some cases r²SCAN+rVV10) had the right sign in 12 of 13 cases where it lowers a measured adhesion, and in 6 of 11 where it raises one (3 of 11 before we found values on oxides' faces unsound, and stopped counting them). With the guest kept on the wire's face those were 9 of 13 and 9 of 11. Most of the measurements are loose, and a bare face can be far more reactive than a real one.", "doubts": ["Some of these results are doubtful; see the notes after them."], "with_the_guest_on_the_face_of_the_wire": {"form": "1.8 Å beyond the outermost plane of the face of MoSi2, with one Si site left empty 2.4 Å away", "r²SCAN": {"site_without_the_guest": {"neighbours": "4 Si at a mean 2.61 Å and 4 Mo at a mean 2.61 Å"}, "guest_off_that_site_A": 2.36, "guest_to_neighbours_A": {"Si": [2.31], "Mo": [2.61]}, "largest_move_of_the_host_A": 0.14, "guest_Bader_charge_e": -0.71, "guest_Hirshfeld_moment_muB": 0.0, "change_in_work_function_eV": 0.31, "segregation_energy_eV": -5.06}, "PBEsol": {"guest_Hirshfeld_moment_muB": 0.0}, "RPBE": {"guest_Hirshfeld_moment_muB": 0.0}, "change_in_work_of_separation_eV_per_guest": {"r²SCAN": -3.38, "PBEsol": -2.69, "RPBE": -3.31}, "at_this_coverage": {"r²SCAN": {"J_m2": -0.76, "percent_of_the_clean_work": -17.7}}, "agreement": "The methods agree on the sign. In r²SCAN, PBEsol and RPBE it lowers the work of this parting, which isn't the easiest. They span 0.69 eV, or 20% of the largest."}, "with_the_guest_on_the_face_of_the_other_material": {"form": "1.8 Å beyond the outermost plane of the face of TiN, with one Si site left empty on the other face", "r²SCAN": {"site_without_the_guest": {"neighbours": "4 Si at a mean 2.61 Å and 4 Mo at a mean 2.61 Å"}, "guest_to_neighbours_A": {"Ti": [2.51, 2.51, 2.51], "N": [3.36, 3.36, 3.36]}, "largest_move_of_the_host_A": 0.07, "guest_Bader_charge_e": -0.81, "guest_Hirshfeld_moment_muB": 0.08, "change_in_work_function_eV": -0.12, "segregation_energy_eV": -6.56}, "PBEsol": {"guest_Hirshfeld_moment_muB": 0.06}, "RPBE": {"guest_Hirshfeld_moment_muB": 0.07}, "change_in_work_of_separation_eV_per_guest": {"r²SCAN": -4.88, "PBEsol": -4.21, "RPBE": -4.73}, "at_this_coverage": {"r²SCAN": {"J_m2": -1.1, "percent_of_the_clean_work": -25.5}}, "agreement": "The methods agree on the sign. In r²SCAN, PBEsol and RPBE it lowers the work of separation of the interface. They span 0.67 eV, or 14% of the largest."}, "notes_on_the_results": {"doubts": ["In r²SCAN, PBEsol and RPBE, on the faces, the cell without the guest is magnetic, and the guest can change its moments.", "The clean MoSi2 parts more easily within itself, so this isn't where the joint would break, and its own atoms may also gain by staying on the other face."]}}, "structure": {"about": "The lowest form at the interface, relaxed in r²SCAN, in Å, from the guest outwards. The interface is normal to z.", "cell": [[9.035, 0.0, 0.0], [4.496, 7.837, 0.0], [1.122, 0.65, 23.159]], "atoms": "Cl 0.00 0.00 0.00; Ti -0.15 -0.08 2.28; Mo 2.15 1.25 -0.16; Si -0.09 2.67 0.01; Si 2.27 -1.40 0.01; Mo -0.09 -2.67 -0.13; Mo -2.36 1.25 -0.13; Si 1.05 0.61 -2.47; Si -2.40 -1.39 -0.05; Mo -1.27 -0.74 -2.39; Si 1.02 -2.02 -2.33; Si -1.24 1.89 -2.33; Ti 2.91 -0.09 2.28; Ti 1.37 2.57 2.29; Ti 1.43 -2.67 2.26; Ti -1.61 2.57 2.26; N 1.38 -0.93 3.41; N -0.12 1.67 3.41; Ti -1.65 -2.67 2.25; Ti -3.14 -0.10 2.25; N -1.63 -0.94 3.42; Mo 3.29 -0.72 -2.32; Mo 1.01 3.21 -2.32; Si -1.22 -3.31 -2.33; Si -3.48 0.59 -2.33; Si 4.39 0.05 0.04; Si 2.23 3.78 0.04; Si 3.26 1.89 -2.40; Si -0.13 -0.08 -4.64; Si -3.50 -2.03 -2.31; N 2.89 1.68 3.39; Ti 1.39 0.80 4.59; N -0.11 -3.55 3.38; N -3.14 1.68 3.38; Ti -0.11 -1.82 4.58; Ti -1.63 0.81 4.58; Si 4.39 2.55 -0.32; Mo 2.15 1.24 -4.62; Si 2.17 -1.37 -4.59; Si -0.10 2.57 -4.59; Mo -4.59 -2.66 -0.06; Si -2.35 -1.36 -4.58; Mo -0.09 -2.68 -4.61; Mo -2.37 1.25 -4.61; Ti 4.40 2.55 2.15; Ti 2.87 -1.80 4.64; Ti -0.13 3.39 4.64; N -0.12 -0.07 5.82; N -3.10 -3.55 3.45; N -4.63 -0.92 3.45; Ti -3.11 -1.80 4.65; Ti -4.63 -2.68 2.48; Ti 4.40 0.80 4.61; Ti 2.88 3.41 4.61; Si -2.37 -3.98 -4.60; Si -4.63 -0.07 -4.60; N 2.91 -0.05 5.85; N 1.40 2.55 5.85; N 1.39 -2.70 5.85; N -1.65 2.55 5.85; N -1.61 -2.70 5.85; N -3.14 -0.05 5.85; Mo 5.55 3.21 -2.37; Si 4.42 2.56 -4.61; Si 1.02 0.59 -6.87; Si -5.73 -3.32 -2.28; Mo -1.24 -0.72 -6.88; Mo -4.62 -2.67 -4.60; Si 1.01 -2.02 -6.87; Si -1.25 1.88 -6.87; Ti 1.41 -0.94 7.06; Ti -0.12 1.69 7.06; Ti -1.64 -0.95 7.06; Si 6.57 3.81 0.03; Mo 3.28 -0.71 -6.86; Mo 1.02 3.20 -6.86; Si -1.22 -3.31 -6.87; Si -3.48 0.59 -6.87; N 4.39 2.55 5.85; Si 3.26 1.89 -6.87; Ti 2.89 1.67 7.10; N -6.15 -3.56 3.46; Ti -0.10 -3.55 7.09; Ti -3.13 1.68 7.09; Si -3.49 -2.02 -6.85; N -4.62 -2.68 5.89; Ti 5.90 3.42 4.60; N 1.40 0.81 8.25; N -0.11 -1.83 8.25; N -1.64 0.81 8.25; Ti -4.63 -0.94 7.15; Ti -3.12 -3.55 7.15; N 2.90 -1.80 8.31; N -0.12 3.41 8.31; N -3.11 -1.80 8.31; Si -6.87 -3.98 -4.61; Si -0.12 -0.07 -9.19; Ti -0.12 -0.07 9.22; Mo 5.53 3.21 -6.86; Mo 2.13 1.24 -9.11; N 2.89 3.42 8.32; N 4.40 0.80 8.32; Si 2.16 -1.36 -9.14; Si -0.11 2.55 -9.14; Si -5.72 -3.31 -6.85; Mo -0.10 -2.67 -9.15; Mo -2.37 1.24 -9.15; Si -2.35 -1.36 -9.19; Ti 2.86 -0.07 9.46; Ti 1.37 2.52 9.46; Ti 1.39 -2.66 9.42; Ti -1.62 2.53 9.42; Ti -1.60 -2.65 9.46; Ti -3.09 -0.07 9.46; Ti -6.12 -3.54 7.13; Si -2.36 -3.98 -9.14; Si -4.63 -0.07 -9.14; Si 4.43 2.57 -9.07; Mo -4.60 -2.66 -9.11; N 5.90 3.42 8.31; Ti 4.39 2.54 9.55; Ti -4.61 -2.67 9.52; Mo -1.24 -0.72 -11.42; Si 1.09 0.63 -11.48; Si 1.03 -2.06 -11.46; Si -1.27 1.92 -11.46; Si 3.29 1.91 -11.14; Mo 3.28 -0.72 -11.34; Mo 1.00 3.21 -11.34; Si -1.20 -3.40 -11.49; Si -3.54 0.65 -11.49; Si -6.89 -3.99 -9.08; Si -3.53 -2.04 -11.45; Si -5.77 -3.34 -11.16; Mo 5.54 3.21 -11.32"}, "run_times": ["relaxations with the learned potential PET-MAD, which propose the guest's sites, 3 runs (81 to 135 atoms): 30 to 176 s each on 16 vCPUs (AMD EPYC, Intel Xeon).", "r²SCAN relaxation, 11 runs (81 to 135 atoms): 67 to 510 s each on 8 vCPUs (AMD EPYC, Intel Xeon).", "r²SCAN single point, with a search for lower electronic states, in the DFT code, 4 runs (81 atoms): 231 to 413 s each on 8 vCPUs (AMD EPYC).", "PBEsol stresses of the perfect crystal, for its lattice, in the DFT code (3 atoms): 20 s on 16 vCPUs (AMD EPYC).", "PBEsol single point, with a search for lower electronic states, in the DFT code, 4 runs (81 atoms): 127 to 210 s each on 8 vCPUs (AMD EPYC).", "RPBE stresses of the perfect crystal, for its lattice, in the DFT code (3 atoms): 19 s on 16 vCPUs (AMD EPYC).", "RPBE single point, with a search for lower electronic states, in the DFT code, 4 runs (81 atoms): 194 to 352 s each on 8 vCPUs (AMD EPYC, Intel Xeon).", "r²SCAN single point, with a search for lower electronic states, in the DFT code, 7 runs (135 atoms): 32 to 168 s each on one H200.", "r²SCAN single point, with a search for lower electronic states, in the DFT code, 3 runs (135 atoms): 534 to 655 s each on 16 vCPUs (AMD EPYC).", "PBEsol single point, with a search for lower electronic states, in the DFT code, 5 runs (135 atoms): 19 to 61 s each on one H200.", "RPBE single point, with a search for lower electronic states, in the DFT code, 3 runs (135 atoms): 26 to 67 s each on one H200.", "RPBE single point, with a search for lower electronic states, in the DFT code, 4 runs (135 to 432 atoms): 21 to 44 s each on one H100.", "r²SCAN relaxation, 2 runs (135 atoms): 35 to 44 s each on one H200.", "r²SCAN relaxation, 3 runs (135 atoms): 1,022 to 2,333 s each on 16 vCPUs (AMD EPYC).", "rev-vdW-DF2 stresses of the perfect crystal, for its lattice, in the DFT code (3 atoms): 36 s on 16 vCPUs (Intel Xeon).", "rev-vdW-DF2 single point, with a search for lower electronic states, in the DFT code, 2 runs (81 atoms): 102 to 119 s each on 8 vCPUs (AMD EPYC).", "r²SCAN relaxation (432 atoms): 22 s on one H100.", "r²SCAN single point, with a search for lower electronic states, in the DFT code, 2 runs (432 atoms): 69 to 87 s each on one H100.", "PBEsol single point, with a search for lower electronic states, in the DFT code, 2 runs (432 atoms): 21 to 34 s each on one H100.", "rev-vdW-DF2 single point, with a search for lower electronic states, in the DFT code, 2 runs (432 atoms): 25 to 34 s each on one H100."]}